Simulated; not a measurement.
{"material": "amorphous Al₈₅W₁₅ oxide", "family": "optical oxide films and glasses", "design": {"base": "Al", "second": "W", "second_percent": 15, "third": null, "third_percent": 0, "fourth": null, "fourth_percent": 0}, "nominal_atomic_percent": {"Al": 31.19, "O": 63.3, "W": 5.5}, "method": "One cell of this glass, which learned potentials quenched from the melt and DFT then relaxed. One cell's values scatter about the glass's. Springs kept the hot anions from pairing. So fast a quench leaves more disorder than a real glass has, and the composition may really crystallise or unmix. VASP then calculated the cells in r²SCAN+rVV10 at one k-point, without spin. A cell counts as relaxed if no force is over 0.15 eV/Å. A learned potential proposes how the ions follow a strain or a field, and directions in which it slides are pinned. That can leave one cell's modulus a fifth too high. The moduli are Voigt's averages, an upper bound. Neighbours are counted within 1.32 times the cation's usual distance to its three nearest anions, and their means are over the cations. The mean bond length averages each kind of bond's median. The formation energy is from the elements' crystals and molecules, whose runs had their own cutoff and k-meshes, with no correction. The electrons' responses are plain r²SCAN's. The spectrum is of independent electrons on a finer mesh, with the empty bands raised by HSE06's shift. Tauc's line is fitted where α is 30,000 to 200,000 per cm, and no gap is given where it ends well below the cells' lowest transitions. The index is at 633 nm, from ε∞ in a finite field, with that spectrum's dispersion.", "check_against_measurements": {"summary": "Against measurements on dense films and bulk glasses of oxides and oxynitrides, this method's mean error, and its root-mean-square error in a change, were: density 1% low and 5% (45 cases); Young's modulus 18% low and 21% (29 cases); index 1% high and 3% (34 cases); dielectric constant κ 3% low and 37% (76 cases); Tauc gap 13% low and 23% (31 cases, and 1 with no value). Over amorphous materials of all sorts, they were 1% high and 2% for 50 bond lengths, and 1% high and 13% for 53 coordination numbers. No formation energy or thermal conductivity was compared.", "properties": {"density": {"bar": "met", "least_change_taken_as_resolved": "12%"}, "Young's modulus": {"bar": "missed, with an error in a change of 21% (23% among films), against a bar of 11% and 64% for predicting no change", "least_change_taken_as_resolved": "26%"}, "refractive index": {"bar": "missed, with an error in a change of 4.1% among films, against a bar of 3.5% and 19% for predicting no change", "least_change_taken_as_resolved": "7%"}, "dielectric constant κ": {"bar": "missed, with an error in a change of 37% (45% among films), against a bar of 15% and 90% for predicting no change", "least_change_taken_as_resolved": "57%"}, "Tauc gap": {"bar": "missed, with an error in a change of 23%, against a bar of 9% and 39% for predicting no change", "least_change_taken_as_resolved": "26%"}, "mean bond length": {"bar": "missed, with an error in a change of 2.7% among films, against a bar of 2% and 22% for predicting no change", "least_change_taken_as_resolved": "4%"}, "mean coordination number": {"bar": "missed, with an error in a change of 13% (15% among films), against a bar of 10% and 69% for predicting no change", "least_change_taken_as_resolved": "17%"}}}, "atoms_in_the_cell": {"Al": 32, "O": 66, "W": 6}, "density_g_per_cm3": 4.146, "youngs_modulus_gpa": 107.377, "mean_coordination": 4.553, "mean_bond_length_angstrom": 1.808, "formation_energy_ev_per_atom": -2.965, "bulk_modulus_gpa": 72.12, "shear_modulus_gpa": 42.887, "failures": [], "structure_from_the_learned_potential": {"cubic_cell_side_angstrom": 10.65, "positions_angstrom": {"Al": [[3.567, 0.127, 9.309], [10.172, 9.923, 6.288], [6.555, 4.739, 1.442], [1.854, 5.856, 3.426], [0.688, 4.192, 8.538], [6.686, 10.639, 4.622], [0.674, 10.296, 0.048], [9.066, 1.738, 5.617], [7.356, 7.385, 1.177], [10.547, 4.863, 5.551], [0.426, 4.7, 1.242], [2.515, 2.978, 10.277], [6.841, 2.118, 2.115], [6.18, 7.742, 3.462], [3.586, 1.226, 2.447], [4.664, 5.842, 4.821], [3.542, 5.646, 0.715], [4.613, 2.043, 7.919], [3.198, 8.612, 3.317], [3.682, 10.496, 5.931], [6.982, 6.178, 9.092], [7.368, 5.052, 4.12], [7.054, 1.377, 7.198], [0.59, 2.819, 3.761], [5.547, 2.628, 4.712], [1.12, 1.983, 6.765], [7.238, 2.994, 9.63], [1.486, 0.094, 4.491], [3.259, 8.395, 10.018], [5.293, 9.983, 1.171], [3.583, 3.884, 2.601], [8.312, 4.528, 7.104]], "O": [[6.75, 1.587, 3.855], [6.588, 3.17, 0.568], [7.162, 8.905, 4.419], [4.215, 2.537, 3.579], [8.923, 8.699, 6.607], [2.682, 9.454, 4.784], [3.377, 7.321, 0.643], [8.09, 2.773, 6.722], [7.118, 10.358, 0.304], [2.137, 9.832, 9.837], [6.479, 6.637, 5.002], [8.55, 1.542, 1.67], [4.586, 9.614, 10.182], [0.393, 3.085, 2.006], [5.207, 6.268, 8.871], [10.06, 4.565, 7.415], [1.516, 2.676, 8.298], [0.868, 9.077, 7.15], [3.654, 9.966, 2.201], [4.215, 3.781, 7.616], [0.931, 4.032, 10.287], [3.087, 2.621, 1.324], [7.634, 10.575, 8.284], [3.647, 1.835, 9.494], [7.232, 3.836, 2.807], [7.461, 4.482, 8.72], [6.11, 8.509, 1.816], [6.22, 1.966, 8.671], [7.472, 7.948, 9.538], [0.459, 4.886, 3.805], [0.116, 6.437, 1.27], [0.573, 9.526, 1.621], [7.852, 0.433, 5.859], [0.687, 6.49, 6.031], [2.214, 5.054, 1.809], [7.632, 6.388, 7.332], [0.578, 1.373, 0.141], [4.039, 6.165, 6.44], [10.262, 1.007, 6.781], [10.579, 7.074, 8.754], [7.143, 6.354, 2.697], [9.317, 4.198, 0.767], [2.854, 7.564, 8.477], [1.733, 7.574, 3.071], [1.854, 1.368, 3.356], [8.701, 4.974, 5.316], [6.131, 8.67, 7.031], [6.975, 5.967, 0.225], [9.702, 7.606, 3.696], [5.796, 4.388, 4.856], [10.568, 10.103, 4.64], [5.499, 1.921, 6.325], [0.887, 3.288, 5.588], [4.792, 4.93, 1.748], [2.236, 0.909, 5.966], [1.904, 5.39, 7.969], [4.079, 0.208, 7.643], [4.464, 7.421, 3.785], [8.865, 2.249, 9.716], [9.872, 9.845, 9.798], [3.273, 5.032, 4.053], [5.385, 1.004, 1.739], [5.017, 10.43, 4.875], [9.661, 2.255, 4.142], [3.424, 4.619, 9.939], [8.868, 8.265, 1.199]], "W": [[7.371, 7.875, 6.202], [9.733, 2.411, 0.686], [3.805, 5.438, 8.078], [8.085, 9.645, 9.691], [1.135, 7.349, 7.58], [10.435, 7.945, 2.186]]}}, "structure_relaxed_by_dft": {"cubic_cell_side_angstrom": 10.658, "positions_angstrom": {"Al": [[3.535, 0.163, 9.308], [10.262, 9.863, 6.243], [6.559, 4.769, 1.456], [1.824, 5.834, 3.432], [0.73, 4.129, 8.509], [6.687, 10.649, 4.617], [0.655, 10.263, 0.085], [9.057, 1.713, 5.622], [7.362, 7.41, 1.182], [10.547, 4.842, 5.565], [0.428, 4.702, 1.161], [2.645, 3.086, 10.328], [6.829, 2.143, 2.123], [6.19, 7.761, 3.47], [3.592, 1.237, 2.446], [4.657, 5.865, 4.828], [3.561, 5.716, 0.776], [4.592, 2.08, 7.915], [3.201, 8.6, 3.269], [3.661, 10.495, 5.914], [7.03, 6.196, 9.099], [7.363, 5.069, 4.134], [7.032, 1.393, 7.2], [0.552, 2.817, 3.738], [5.541, 2.643, 4.721], [1.108, 1.939, 6.714], [7.224, 3.0, 9.641], [1.492, 0.07, 4.408], [3.263, 8.43, 10.064], [5.312, 10.015, 1.159], [3.592, 3.902, 2.631], [8.331, 4.52, 7.123]], "O": [[6.729, 1.598, 3.856], [6.582, 3.199, 0.575], [7.182, 8.919, 4.422], [4.206, 2.543, 3.597], [8.948, 8.731, 6.604], [2.705, 9.457, 4.73], [3.405, 7.395, 0.723], [8.106, 2.768, 6.734], [7.102, 10.357, 0.303], [2.125, 9.848, 9.864], [6.487, 6.649, 5.006], [8.525, 1.547, 1.691], [4.577, 9.662, 10.179], [0.339, 3.124, 1.991], [5.266, 6.333, 8.848], [10.08, 4.538, 7.433], [1.526, 2.619, 8.229], [0.934, 9.038, 7.139], [3.664, 9.989, 2.188], [4.247, 3.845, 7.661], [1.027, 4.016, 10.258], [3.121, 2.659, 1.343], [7.612, 10.605, 8.265], [3.648, 1.878, 9.504], [7.239, 3.856, 2.816], [7.477, 4.488, 8.735], [6.112, 8.533, 1.823], [6.199, 1.987, 8.677], [7.526, 7.956, 9.545], [0.449, 4.859, 3.826], [0.096, 6.427, 1.329], [0.59, 9.492, 1.648], [7.817, 0.45, 5.86], [0.665, 6.463, 6.059], [2.213, 5.067, 1.805], [7.681, 6.395, 7.336], [0.51, 1.324, 0.199], [4.021, 6.226, 6.44], [10.276, 0.935, 6.728], [10.549, 7.068, 8.764], [7.136, 6.366, 2.696], [9.353, 4.197, 0.629], [2.848, 7.515, 8.575], [1.723, 7.553, 3.107], [1.843, 1.376, 3.303], [8.7, 4.967, 5.33], [6.157, 8.666, 7.037], [6.979, 5.989, 0.229], [9.687, 7.502, 3.771], [5.782, 4.407, 4.858], [10.616, 9.999, 4.575], [5.481, 1.958, 6.333], [0.849, 3.255, 5.57], [4.8, 4.961, 1.786], [2.214, 0.884, 5.892], [1.918, 5.37, 7.974], [4.02, 0.248, 7.634], [4.472, 7.422, 3.771], [8.811, 2.178, 9.725], [9.869, 9.836, 9.82], [3.264, 5.046, 4.063], [5.386, 1.028, 1.735], [5.032, 10.423, 4.905], [9.665, 2.17, 4.131], [3.494, 4.718, 9.983], [8.874, 8.272, 1.284]], "W": [[7.405, 7.879, 6.199], [9.712, 2.385, 0.673], [3.834, 5.511, 8.098], [8.08, 9.68, 9.674], [1.132, 7.302, 7.609], [10.43, 7.928, 2.274]]}}, "run_times": ["melt and quench on the learned potential PET-MAD-S 1.6 (with VASP's single points, to correct its pressure), 6 runs (100 to 104 atoms): 6,875 to 7,283 s each on 4 vCPUs (AMD EPYC).", "r²SCAN+rVV10 relaxation in VASP, 6 runs (100 to 104 atoms): 207 to 759 s each on 16 vCPUs (AMD EPYC, Intel Xeon).", "r²SCAN response to a field in VASP, 4 runs (100 to 104 atoms): 870 to 2,086 s each on 16 vCPUs (AMD EPYC, Intel Xeon).", "r²SCAN+rVV10 force constants in VASP, 4 runs (100 to 104 atoms): 592 to 766 s each on 16 vCPUs (AMD EPYC).", "r²SCAN+rVV10 elastic constants in VASP, 6 runs (100 to 104 atoms): 664 to 1,507 s each on 16 vCPUs (AMD EPYC, Intel Xeon).", "HSE06 levels in VASP, 4 runs (100 to 104 atoms): 101 to 152 s each on 16 vCPUs (AMD EPYC, Intel Xeon).", "r²SCAN optical spectrum in VASP, 4 runs (100 to 104 atoms): 447 to 815 s each on 16 vCPUs (AMD EPYC)."]}